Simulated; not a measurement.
{"property": "capture of carriers at a defect's level", "host": "wurtzite AlN", "formula": "AlN", "space_group": "P6_3mc", "defect": "Zr on a site of Al next to a vacancy of N", "symbol": "Zr_Al–v_N", "level": "(+3/+2)", "series": ["Capture at the levels of Zr_Al–v_N in wurtzite AlN", "Capture at the (+3/+2) level of Zr_Al in wurtzite AlN, alone and with a neighbouring defect", "Capture at the (+3/+2) level of v_N in wurtzite AlN, alone and with a neighbouring defect"], "method": "Every value is calculated by DFT, and not measured, in our plane-wave PAW DFT code. Each is under its method's name: the screened hybrid HSE06; DD-r²SCAN, which is r²SCAN with a share of 1/ε∞ = 0.236 of unscreened exact exchange; the middle-range hybrid HISS; or plain r²SCAN, whose gap is too narrow. The cell has 160 sites, on r²SCAN's lattice, with one mean-value k-point and smooth cutoffs centred on 480 eV (HSE06 and HISS) and 510 eV (DD-r²SCAN and r²SCAN). Each charge's start came from a search of many sites, shapes and spins in r²SCAN and HSE06, on an earlier build. HSE06 relaxed those starts. To find two states that a downhill path joins, one charge's structure is then given the other charge and relaxed. Each method relaxed both states at those spins, and followed each along the line through the minima, with closed shells kept unpolarised. Lower electronic states were searched for at both minima's structures, and not at the other points. The points take a looser SCF tolerance than the default, which moved a test's energy by under 0.2 meV. Where the carrier leaves its orbital on the defect, the difference of the two curves is extended as a straight line. Levels have Kumagai and Oba's correction (Phys. Rev. B 89, 195205), and count from that method's own band edges. The ions beyond the cell are added, as a second vibration that a point charge displaces, to the relaxation energies, Huang–Rhys factors, light, barriers and cross-sections. Cross-sections follow Alkauskas, Yan and Van de Walle (Phys. Rev. B 90, 075202), on each method's anharmonic curves. All take HSE06's electron–phonon coupling with the bands within 26 meV of the edge, uncorrected for the cell's charge, and a point charge's Sommerfeld factor at HSE06's harmonic mean mass. That analysis is by our own code. There is no spin–orbit coupling, dispersion term, vibrational entropy or narrowing of the gap by vibrations.", "lab_check": {"result": "This kind missed most of the marks that were set before it was compared with measurements. Only its levels passed. The figures are HSE06's, mostly for Si, Ge and GaN, and no gate oxide or silicon nitride was checked.", "levels": "Passed in HSE06 and DD-r²SCAN, and missed in the other two. 55 of 57 were found, and missed by 0.13 eV on average (10% of the gap), and by up to 0.67. DD-r²SCAN's missed by 0.13, HISS's by 0.18 and r²SCAN's by 0.28. Differences within a host missed by 0.14 eV, which is 90% of their mean size, though those over 0.2 eV had the right sign in 93% of pairs. The only three in oxides (Ga₂O₃ and ZnO) were all about 0.4 eV too shallow (34 to 71% of their depth). HSE06's gaps of GaN and AlN are 8% too narrow, and the other hybrids' 5 to 16% too wide. Oxides' gaps may be further off.", "relaxation_energies": "Missed. 20 were too large by 0.17 eV on average (53% of the measured mean), as an offset and not a factor, and the other hybrids' were larger still. In GaN about 0.07 eV of that comes from how the measured ones are defined. Changes within a host were good to 28%, and those over 0.1 eV had the right sign in 96% of pairs. Ten phonon energies were 37% too low, largely as they leave out the ions beyond the cell.", "light": "Missed. All 16 energies were too low, by 0.45 eV on average (17%; DD-r²SCAN's missed by 12% and HISS's by 11%) and by up to 1.3 in ZnO, though changes over 0.2 eV within a host all had the right sign. Ten widths in GaN were within 11% on average, but their order was unreliable.", "cross_sections": "Missed badly. 30 of 44 got a value. The 16 that release under three times their relaxation energy were off by a median factor of 10, and by up to 10⁵. The other 14 were off by a median factor of about 6,000, and by up to 10¹⁰ or more, nearly all too low, as were all 7 at attractive centres.", "barriers": "Missed. The cross-sections' own had a value for only 11, which missed by 0.02 eV on average, or as much as their size. Of the 16 classical barriers on the curves, 8 were under 0.1 eV, and the rest were 0.12 to 2.3 eV. So a high barrier or a small cross-section here doesn't show that the real capture is slow."}, "known_error": "A random sample, of 69 levels of 25 defects, was repeated in HSE06 in a cell about twice as large, at one k-point. In gaps over 2 eV the levels moved by 0.3% of the gap on average, the relaxation energies by 1.5% of their mean and the barriers by 5% of theirs. In narrower gaps those were 1.3%, 7% and 27%, the last mostly in a few cases. Cross-sections typically moved under twofold, but at worst by over 10⁵ (in Ge). By the later, fuller set of those repeats, about one in nine distances between the minima, and one in seven Huang–Rhys factors, moved by 10% or more. Searching 26 crossings in all coordinates changed their barriers by about 20% of their mean, and lowered 5 by over 0.1 eV. In a small cell, VASP's HSE06 repeated 172 sums of the two relaxation energies to 0.3% of their mean in the wider gaps, and to 0.5% in the narrower. In one more it ended in another electronic state, and was 55% higher. A barrier that rests on an extended curve is rough. Searching 61 defects again, with three times the random moves, found a lower state at 7 of their 183 stable charges (4%).", "definitions": "Q is the mass-weighted distance along the straight line from the higher charge's minimum (x = 0) to the lower's (x = 1). A charge's relaxation energy is its energy at the other's structure above its own minimum. Its phonon energy is from the cell's curvature along Q about that minimum, and its Huang–Rhys factor counts the phonons in its relaxation. A barrier on the curves is the least classical energy at which the two states meet, with the carrier at its band's edge. Tunnelling or a crossing off the line can make a real activation energy far lower, and a repulsive centre's field adds to it. Marcus's is (released − λ)²/4λ, for the mean relaxation energy λ, where the two are within twofold. A capture is inverted if it releases more than the final charge's relaxation energy. Light's energies are vertical ones, between the level and that band's edge. They're given where they lie in the gap and both charges keep the carrier on the defect, and don't show that it glows. A width is at half height, for a Gaussian. It takes one vibration along the line for all those in the cell, and so is narrower than they would give wherever soft and stiff ones both take part. A cross-section is for direct capture by many phonons alone, into one final structure, and is the coefficient over √(3kT/m), with the density-of-states mass. It leaves out capture through excited or hydrogen-like states, other vibrations, Auger capture and light, so a real one can be far larger. The carrier is taken to be in its band, though many oxides trap holes by themselves. A host's atom between the sites, with an empty site beside it, has sometimes just swung aside by about 1 Å, with its bonds whole. A small v is a vacancy.", "band_gap_eV": {"HSE06": 5.59, "DD-r²SCAN": 6.65, "HISS": 6.62, "r²SCAN": 4.91}, "level_above_valence_band_eV": {"HSE06": 0.55, "DD-r²SCAN": 1.12, "HISS": 1.04, "r²SCAN": 0.06}, "distance_between_the_minima_u½Å": {"HSE06": 3.1, "DD-r²SCAN": 3.11, "HISS": 3.09, "r²SCAN": 3.1}, "longest_move_of_an_atom_Å": {"HSE06": 0.48, "DD-r²SCAN": 0.49, "HISS": 0.48, "r²SCAN": 0.49}, "part_of_each_relaxation_energy_from_ions_beyond_the_cell_eV": 0.2, "states": [{"charge": 3, "net_spin_μB": 1, "structure_in_HSE06": "One Zr lies on a 4-fold site of Al, with 4 N at 2.00 to 2.83 Å. A 4-fold site of N is empty, 1.72 Å from the Zr. Of the host's other atoms, these have drawn together: Al–N from 3.08 to 2.24 Å.", "relaxation_energy_eV": {"HSE06": 1.01, "DD-r²SCAN": 1.08, "HISS": 1.13, "r²SCAN": 0.93}, "phonon_energy_meV": {"HSE06": 29, "DD-r²SCAN": 31, "HISS": 31, "r²SCAN": 28}, "Huang_Rhys_factor": {"HSE06": 30.0, "DD-r²SCAN": 30.0, "HISS": 32.0, "r²SCAN": 28.0}}, {"charge": 2, "net_spin_μB": 0, "structure_in_HSE06": "One Zr lies on a 4-fold site of Al, with 4 N at 2.01 to 2.83 Å. A 4-fold site of N is empty, 1.77 Å from the Zr.", "relaxation_energy_eV": {"HSE06": 1.07, "DD-r²SCAN": 1.08, "HISS": 1.12, "r²SCAN": 1.04}, "phonon_energy_meV": {"HSE06": 33, "DD-r²SCAN": 33, "HISS": 34, "r²SCAN": 33}, "Huang_Rhys_factor": {"HSE06": 28.0, "DD-r²SCAN": 28.0, "HISS": 29.0, "r²SCAN": 27.0}}], "electron_capture": {"reaction": "Zr_Al–v_N(+3) + e⁻ → Zr_Al–v_N(+2)", "centre": "attractive", "energy_released_eV": {"HSE06": 5.05, "DD-r²SCAN": 5.53, "HISS": 5.58, "r²SCAN": 4.85}, "barrier_on_the_curves_eV": {"HSE06": "over 2.5", "DD-r²SCAN": "over 2.5", "HISS": "over 2.5", "r²SCAN": "over 2.5"}, "Marcus's_barrier_eV": {"HSE06": "over 2.5", "DD-r²SCAN": "over 2.5", "HISS": "over 2.5", "r²SCAN": "over 2.5"}, "emitted_light_eV": {"HSE06": 3.98, "DD-r²SCAN": 4.44, "HISS": 4.46, "r²SCAN": 3.81}, "its_width_at_0_K_eV": {"HSE06": 0.47, "DD-r²SCAN": 0.47, "HISS": 0.48, "r²SCAN": 0.47}, "absorbed_light_that_frees_the_carrier_eV": {"DD-r²SCAN": 6.6}, "doubts_on_the_cross_section": "In HSE06 the capture releases over three times its relaxation energy, where one vibration gives far too little, and other routes usually take over. An attractive centre often captures much faster through its hydrogen-like states.", "direct_multiphonon_cross_section_at_300_K_cm²": {"HSE06": "under 1e-24", "DD-r²SCAN": "under 1e-24", "HISS": "under 1e-24", "r²SCAN": "under 1e-24"}, "in_HSE06": {"coupling_eV_per_u½Å": 0.067, "coupling_taken_at": "Zr_Al–v_N(+2)", "Sommerfeld_factor_at_300_K": 33.0}}, "hole_capture": {"reaction": "Zr_Al–v_N(+2) + h⁺ → Zr_Al–v_N(+3)", "centre": "repulsive", "energy_released_eV": {"HSE06": 0.55, "DD-r²SCAN": 1.12, "HISS": 1.04, "r²SCAN": 0.06}, "barrier_on_the_curves_eV": {"HSE06": 0.06, "DD-r²SCAN": 0.0, "HISS": 0.0}, "Marcus's_barrier_eV": {"HSE06": 0.06, "DD-r²SCAN": 0.0, "HISS": 0.0, "r²SCAN": 0.22}, "absorbed_light_that_frees_the_carrier_eV": {"HSE06": 1.61, "DD-r²SCAN": 2.2, "HISS": 2.16, "r²SCAN": 1.09}, "doubts_on_the_cross_section": "A point charge overstates the repulsion of so heavy or weakly screened a carrier.", "direct_multiphonon_cross_section_at_300_K_cm²": {"HSE06": 1.7e-21, "DD-r²SCAN": 1.6e-20, "HISS": 1.5e-20, "r²SCAN": 1.7e-24}, "its_range_among_the_hybrids_in_decades": 1.0, "in_HSE06": {"coupling_eV_per_u½Å": 0.012, "coupling_taken_at": "Zr_Al–v_N(+3)", "Sommerfeld_factor_at_300_K": 4.3e-06, "coefficient_at_300_K_cm³_per_s": 1.6e-14, "cross_section_cm²": {"150 K": 2.3e-23, "450 K": 1.4e-20}, "its_activation_energy_near_300_K_eV": 0.14}}, "agreement_between_methods": {"the_level_lies": {"in the gap's lower half": "HSE06, DD-r²SCAN, HISS and r²SCAN"}, "the_lower_barrier_on_the_curves_is": {"the hole's": "HSE06, DD-r²SCAN, HISS and r²SCAN"}, "the_electron's_capture_is": {"inverted": "HSE06, DD-r²SCAN, HISS and r²SCAN"}, "the_hole's_capture_is": {"not inverted": "HSE06, HISS and r²SCAN", "inverted": "DD-r²SCAN"}, "range_of_λ_among_the_hybrids_as_percent_of_its_mean": 8}, "atoms_in_HSE06": {"orbital_that_takes_the_carrier": "By Löwdin's projections at x = 0.4 and one k-point, which can make like atoms differ, it has 25% on Zr1 (mostly d), 16% on Al1 (mostly p), 15% on Al2 (mostly p) and 7% on Al3 (mostly p), and 3% on the half of the atoms that is furthest from the defect.", "bonds_and_near_distances_that_change_most_Å_from_+3_to_+2": ["Al3–N6 2.235 → 2.852", "Al2–Al3 3.822 → 3.260", "Al1–Al3 3.814 → 3.254", "Al3–Zr1 3.445 → 3.102", "Al6–N6 2.036 → 1.932", "Al2–N5 1.839 → 1.877", "Al1–N4 1.840 → 1.878", "Al5–N6 1.929 → 1.892", "Al4–N6 1.929 → 1.893"], "shortest_distances_between_a_vacancy's_neighbours_Å": ["Al–Zr 3.24 → 3.14 (3.11 in the perfect crystal)", "Al–Zr 3.26 → 3.15 (3.11 in the perfect crystal)", "Al–Zr 3.44 → 3.10 (3.07 in the perfect crystal)", "Al–Al 3.52 → 3.23 (3.11 in the perfect crystal)", "Al–Al 3.81 → 3.25 (3.07 in the perfect crystal)", "Al–Al 3.82 → 3.26 (3.07 in the perfect crystal)"], "columns": "atom | place at x = 0, in Å from the defect's middle | move to x = 1, in Å | moments at x = 0 and 1, in μB | Bader charges likewise", "nearest_atoms": ["Zr1 | -0.72 -0.42 0.21 | -0.04 -0.02 0.03 | 0.32 0.00 | 1.93 1.55", "N1 | -2.46 0.46 -0.25 | -0.02 0.01 0.00 | 0.01 0.00 | -2.20 -2.22", "N2 | -0.84 -2.36 -0.25 | 0.00 -0.02 0.00 | 0.01 0.00 | -2.20 -2.22", "N3 | -0.82 -0.47 2.25 | -0.01 0.00 0.03 | 0.00 0.00 | -2.24 -2.25", "Al1 | 2.51 -0.57 0.45 | -0.13 0.09 -0.07 | 0.15 0.00 | 2.27 2.16", "Al2 | 0.76 2.47 0.45 | 0.01 -0.16 -0.07 | 0.14 0.00 | 2.28 2.18", "Al3 | 0.76 0.44 -2.78 | 0.03 0.02 0.48 | 0.05 0.00 | 2.45 2.30", "N4 | 2.27 -0.47 2.27 | -0.01 0.00 -0.02 | 0.04 0.00 | -2.48 -2.48", "N5 | 0.72 2.21 2.27 | 0.00 -0.01 -0.02 | 0.04 0.00 | -2.48 -2.48", "N6 | 0.72 0.42 -5.02 | 0.01 0.00 -0.13 | 0.00 0.00 | -2.51 -2.48", "Al4 | 2.36 -0.53 -4.67 | -0.06 0.04 0.03 | 0.00 0.00 | 2.48 2.48", "Al5 | 0.72 2.31 -4.67 | 0.01 -0.07 0.03 | 0.00 0.00 | 2.48 2.48", "Al6 | 0.72 0.42 -7.05 | 0.00 0.00 -0.03 | 0.00 0.00 | 2.48 2.48"]}, "curves_in_HSE06": {"columns": "x | Q in u½Å | the cell's energy in eV above its own minimum, of Zr_Al–v_N(+3) | of Zr_Al–v_N(+2). Brackets mark a point that the curve leaves out, as one charge's electrons are changing their state there or before it, and a dash one that wasn't obtained.", "points": ["-1.06 | -3.30 | 2.699 | 4.961", "-0.88 | -2.72 | 1.487 | 3.537", "-0.66 | -2.05 | 0.681 | 2.471", "-0.41 | -1.26 | 0.205 | 1.659", "0.00 | 0.00 | 0.000 | 0.868", "0.20 | 0.62 | 0.035 | 0.587", "0.40 | 1.24 | 0.133 | 0.355", "0.60 | 1.86 | 0.291 | 0.171", "0.80 | 2.48 | 0.514 | 0.046", "1.00 | 3.10 | 0.812 | 0.000", "1.36 | 4.21 | (1.546) | 0.181", "1.63 | 5.07 | (2.145) | 0.632", "1.91 | 5.93 | – | 1.427", "2.19 | 6.79 | – | 2.627"]}, "host_crystal": {"primitive_cell_Å": ["3.1071 0.0000 0.0000", "-1.5536 2.6908 0.0000", "0.0000 0.0000 4.9789"], "supercell_matrix": [[-4, 0, 0], [1, -2, 2], [2, 5, 0]], "nearest_image_Å": 12.4, "means_over_directions_in_r²SCAN": {"optical_permittivity": 4.24, "static_permittivity": 8.23, "mean_longitudinal_optical_phonon_meV": 113}, "masses_of_one_band_and_valley_in_HSE06": {"electron": {"density_of_states": 0.3, "harmonic_mean": 0.3}, "hole": {"density_of_states": 1.6, "harmonic_mean": 0.64}}}, "notes_on_the_results": {"notes_with_values_in_HSE06_unless_they_name_another_method": ["In the search for starts this pair at +3 and +2 lay above its separated parts at every Fermi level, so there it isn't bound, and would last only while they can't move."]}, "run_times": ["HSE06 relaxation and search for lower electronic states in our DFT code, 3 runs (159 atoms): 15 to 26 s each on one H100.", "HSE06 in our DFT code: both charges' relaxations, the points of both curves, and the searches for lower electronic states (159 atoms): 200 s on one H100.", "HSE06 relaxation of the perfect supercell, and band edges in the primitive cell, in our DFT code (160 atoms): 16 s on one H200.", "HSE06 electron–phonon couplings with the band edges in our DFT code (159 atoms): 75 s on one H100.", "DD-r²SCAN in our DFT code: both charges' relaxations, the points of both curves, and the searches for lower electronic states (159 atoms): 142 s on one H100.", "DD-r²SCAN relaxation of the perfect supercell, and band edges in the primitive cell, in our DFT code (160 atoms): 17 s on one H200.", "HISS in our DFT code: both charges' relaxations, the points of both curves, and the searches for lower electronic states (159 atoms): 151 s on one H100.", "HISS relaxation of the perfect supercell, and band edges in the primitive cell, in our DFT code (160 atoms): 34 s on one H200.", "r²SCAN in our DFT code: both charges' relaxations, the points of both curves, and the searches for lower electronic states (159 atoms): 462 s on 32 vCPUs (Intel Xeon 6975P-C).", "r²SCAN relaxation of the perfect supercell, and band edges in the primitive cell, in our DFT code (160 atoms): 12 s on one H200."]}